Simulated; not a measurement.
{"formula": "GaAs", "space_group": "F-43m", "property": "point defect", "of": {"defect": "Sn on Ga's site"}, "method": {"name": "r²SCAN supercell at one k-point, searched from several starting structures in PBEsol, corrected for its size, and set against HSE06's band edges, with the energies of the states that are stable or nearly so from a larger supercell of 128 atoms", "program": "VASP 6.6.1, with our DFT code for the band edges and the permittivity, and pydefect 0.10.1 for the correction", "known_error": "Twenty donors' levels were 0.15 eV from measured ones on average, but the seven deeper than 0.1 eV were 0.4 off and the worst 1.4; formation energies were 0.5 eV off for Schottky and Frenkel pairs, nearly all in halides, and a like calculation of neutral oxygen vacancies was 0.8 eV off; those tests had no larger supercell."}, "notes": ["Charges from +1 to −1 were calculated, in a supercell of 54 atoms whose images lie 12.0 Å apart. There, at one mean-value k-point, away from Γ, VASP relaxed nine defect structures with PBEsol, and then, with r²SCAN, the best at each charge that the defect held. A relaxation stops, often at its first step in the second functional, once it is predicted to gain under 4 meV more in the first or 8 meV in the second, and that gain is counted. One that runs out of steps may have up to 50 meV left. The size correction (after Kumagai and Oba) uses a static permittivity of 13.6.", "A DX centre isn't ruled out, since the search has missed that deep state of charge −1 in other such donors. Only the nearest neighbours are listed, so longer bonds may be left out."], "values": {"host_band_gap_eV": 1.35, "stable_charges": [1, 0], "further_charges_may_be_stable": true, "transition_levels": [{"charges": "+1/0", "above_valence_band_eV": 1.35, "below_conduction_band_eV": 0.01, "kind": "shallow donor"}], "formation_energy_with_fermi_level_at_valence_band_top_eV": {"+1": -0.39, "0": 0.96, "-1": 3.1}, "formation_energy_with_fermi_level_in_mid_gap_eV": 0.29, "growth_for_these_energies": {"favours_the_defect": "most", "chemical_potentials_from_elements_at_0_K_eV": {"Sn": -0.15, "Ga": -0.9}, "in_equilibrium_with": ["solid SnAs (structure by analogy)"]}}, "measured": ["Measured on GaAs (F-43m): defect level below the conduction band 0.006 eV (for Sn, shallow donor).", "Measured on GaAs (F-43m): defect level below the conduction band 5.87 meV, or 0.00587 eV (for Sn, shallow donor, 1s ground state).", "Measured on GaAs (F-43m): defect level below the conduction band 0.006 eV (for Sn, simple donor).", "Measured on GaAs (F-43m): defect level below the conduction band 0.0058 eV (for Sn, donor)."], "structure": {"cell": {"a": 5.666}, "sites": [["Ga", "4a", 0, 0, 0], ["As", "4c", 0.25, 0.25, 0.25]], "relaxed_in": "r²SCAN", "starting_structure": "a measured one from the Crystallography Open Database"}, "ground_state": {"method": "r²SCAN", "program": "our DFT code", "energy_above_hull_meV_per_atom": 0, "magnetic_order": "none"}, "notes_on_the_results": {"notes": ["Aligned by the mean electrostatic potential, HSE06's valence-band top lies 0.16 eV below r²SCAN's, and its conduction-band bottom 0.25 eV above r²SCAN's, whose gap is 0.94 eV with the supercell's settings. Unless it is said below, a deep level stays put while those edges move, so its depth changes by that edge's shift.", "With r²SCAN, VASP also relaxed the states that are stable or nearly so in a larger supercell, of 128 atoms whose images lie 16.0 Å apart, and corrected them likewise. That changed their energies by −0.01 eV at +1. The results include those changes, while the structures and any other state's energy are the first cell's. Counting from the valence-band top, the first cell alone gave (+1/0) shallow, under 0.01 eV from the conduction-band bottom by a hydrogen-like model.", "The level (+1/0) is shallow: no deeper state of its electron was found by a search that began in PBEsol, and a hydrogen-like model with a calculated band mass of 0.072 free-electron masses binds it by under 0.01 eV. No negative state was found to be stable in the gap (though the crossing (+1/−1) lies only 0.39 eV inside the conduction band).", "At a charge of +1, it has 4 As at 2.59 Å, where Ga had 4 As at 2.45 Å.", "At a charge of −1 it or the atoms near it can rearrange, but the best such structure that was found misses being stable by 0.79 eV where it comes nearest: it has 3 As at 2.61 Å and 1 Ga at 3.19 Å, where Ga had 4 As at 2.45 Å, and lies 1.2 Å off the site.", "With the Fermi level less than 0.39 eV above the valence-band top its energy is below zero, so it would form until it had pushed the Fermi level back.", "The remaining notes are on the crystal's structure and ground state.", "At its size, the gap in r²SCAN is typically 20 to 40% too narrow, by our tests, and can be under half the real one."]}, "run_times": {"this_property": ["Our DFT code, r²SCAN single point (2 atoms, 6×6×6 k-mesh): 3 s on 4 vCPUs (AMD EPYC).", "Our DFT code, HSE06 single point with band energies (2 atoms, 7×7×7 k-mesh, bands at 1 k-point): 8 s on 16 vCPUs (AMD EPYC).", "Our DFT code, r²SCAN single point with band energies (2 atoms, 7×7×7 k-mesh, bands at 4 k-points): 4 s on 4 vCPUs (AMD EPYC).", "Our DFT code, r²SCAN DFPT Γ-point phonons, permittivity and Born charges with their ground state (2 atoms, 8×8×8 k-mesh, 8×8×8 k-mesh for the density and further k-points of its own for the field's response): 16 s on 4 vCPUs (Intel Xeon).", "pydefect, finite-size charge corrections, 14 runs: 2 to 3 s each on 4 vCPUs, summing to 33 s.", "Its runs, timed or not, include those on the perfect crystal, and any on an element, but not those behind its hull of competing phases."]}}